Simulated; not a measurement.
{"formula": "Cs3EuF6", "space_group": "R-3m", "property": "magnetic ground state among collinear orders", "method": {"name": "r²SCAN", "program": "dft", "known_error": "On compounds whose moments are Eu's in our tests, it told rightly whether a magnet has a net moment or is an antiferromagnet in 40 of 65, gave a net moment to 25 of the 51 antiferromagnets, and gave moments to all 6 that have no magnetic order. Its competing phases and elements may have used any of our builds. Put on one zero, their energies agreed within 0.13 meV per atom in nine of ten, but about one magnetic run in fifty ended in another state."}, "notes": ["The moments are spins alone, and a site's is that within a sphere whose radius is about 0.4 of its atom's shortest bond.", "r²SCAN puts Eu's filled 4f levels too high, which narrows the gap of a compound of divalent Eu or closes it, and its volume can be 5% too small. It also binds trivalent Eu too weakly, by about 0.6 eV for each Eu atom beyond its usual error, in our test against measurement.", "Beside the open 4f shell of trivalent Ce, Eu or Yb, the gap in r²SCAN usually opens at the 4f levels, and was 4 to 8 times too narrow in our tests on five oxides."], "caution": "Some of these results are doubtful; see the notes after them.", "structure": {"cell": {"a": 6.747, "c": 19.846}, "sites": [["Cs", "3a", 0, 0, 0], ["Cs", "6c", 0, 0, 0.2187], ["Eu", "3b", 0, 0, 0.5], ["F", "18h", 0.1608, 0.8392, 0.5603]], "relaxed_in": "r²SCAN", "starting_structure": "a guess, made by putting other elements into another crystal's structure, and relaxing or resizing it with learned potentials"}, "values": {"magnetic_order": "ferromagnetic", "kind_of_order_is_decided_in_this_method": false, "net_moment_μB_per_formula_unit": 6.0, "magnetisation_T": 0.27, "site_moments_μB": {"Eu": 5.88}}, "ground_state": {"method": "r²SCAN", "program": "dft", "energy_above_hull_meV_per_atom": 20}, "notes_on_the_results": {"notes": ["The lowest orders that were compared lie within 1 meV per magnetic atom of each other, so in this method the crystal would order only below about 10 K, if at all, unless other pairs of spins couple more strongly.", "The crystal's relaxation moved far from the starting structure.", "The crystal's relaxation began in space group Fm-3m with 10 atoms in the primitive cell, and didn't keep that symmetry.", "The crystal lies 20 meV per atom above another structure of this formula, one built by analogy in space group P2_1/c.", "Its Eu has a moment of about 6 μB, which marks it as trivalent, or nearly so. The real trivalent ion has no moment in its ground state, since its orbital moment, which is left out here, cancels its spin. r²SCAN also puts its one empty majority-spin 4f level at or just above the Fermi level, which closes any real gap or makes it far too narrow.", "The magnetic order is undecided, since the lowest states are too close to rank with confidence. One of them has opposed spins and no net moment, and the values are for another.", "This is the lowest state found from 11 collinear starts. With the two compared states relaxed and with the full k-points, the best other state, in which the share of Eu–Eu pairs that are opposed is 2/3 at 6.75 Å and 2/3 at 7.68 Å, lies within 0.1 meV per Eu of it.", "The starting structure's symmetry leaves electrons in a partly filled degenerate level, so strains that split it were tried too, and led to this state.", "Parallel spins gain 644 meV per Eu on leaving the crystal's symmetry, under which the electrons share a degenerate level's orbitals equally. That comes from filling some of those orbitals rather than others, together with the distortion, and mostly from the filling if the atoms hardly move.", "Spin–orbit coupling, which the search of orders leaves out, splits an f shell's levels by itself, so the real crystal may gain nothing by distorting."]}}